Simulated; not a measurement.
{"formula": "CaFe4Sb12", "space_group": "Im-3", "property": "relaxed structure and ground state", "method": {"name": "B3LYP", "program": "dft", "in_general": "The crystal is relaxed with density functional theory in a plane-wave PAW code, using B3LYP, a hybrid functional that was fitted to molecules, with a fifth of exact exchange, with spin. DFT starts from a learned potential's guess (PET-MAD or PET-OMat) where that lies near the starting structure, and from the starting structure too where the guess goes far. A few collinear magnetic orders are tried wherever a moment survives, and the relaxation keeps the starting symmetry unless such an order lowers it. All this is at 0 K, for perfectly ordered crystals, without zero-point energy, spin–orbit coupling, a Hubbard U or long-range dispersion forces. Here r²SCAN relaxes each crystal first and searches its magnetic orders. B3LYP then relaxes it again on a coarser k-mesh, and its energy is corrected to the usual mesh by the change that r²SCAN shows between the two. In HSE06, where we tested it, that leaves an error of about 2 meV per atom in an insulator, and up to 20 in a metal. Where both functionals give a crystal no moments and a gap of over 0.15 eV, and r²SCAN shows that the coarser mesh displaces its structure, that is corrected in the same way.", "caveats": ["In a magnetic alloy or element, B3LYP has several states of the d orbitals, and one of lower symmetry may lie below this one. In our tests in HSE06 one did in four of eight such metals, by 0.04 to 0.21 eV per atom. Opposed spins can themselves lower the symmetry and reach such a state, so the difference between the two orders may be off by as much."]}, "notes": ["In a magnetic alloy or element, B3LYP has several states of the d orbitals, and one of lower symmetry may lie below this one. In our tests in HSE06 one did in four of eight such metals, by 0.04 to 0.21 eV per atom. Opposed spins can themselves lower the symmetry and reach such a state, so the difference between the two orders may be off by as much.", "B3LYP began from r²SCAN's result, and ran on a coarser k-mesh. Its energy is corrected to the usual mesh by the change that r²SCAN shows between the two, which in a metal leaves it uncertain by 5 to 20 meV per atom."], "caution": "Some of these results are doubtful; see the notes after them.", "values": {"volume_Å3_per_atom": 24.79, "density_g_per_cm3": 6.79, "band_gap_eV": 0.0, "magnetic_order": "antiferromagnetic", "net_spin_moment_μB_per_formula_unit": 0.0, "largest_atomic_spin_moment_μB": 2.1}, "structure": {"cell": {"a": 9.446}, "sites": [["Ca", "2a", 0, 0, 0], ["Fe", "8c", 0.25, 0.25, 0.25], ["Sb", "24g", 0, 0.1553, 0.339]], "relaxed_in": "B3LYP", "starting_structure": "a calculated one from the Materials Project", "before_relaxation": {"space_group": "Im-3", "cell": {"a": 9.159}, "sites": [["Ca", "2a", 0, 0, 0], ["Fe", "8c", 0.25, 0.25, 0.25], ["Sb", "24g", 0, 0.1606, 0.3349]]}}, "notes_on_the_results": {"notes": ["Relaxed CaFe₄Sb₁₂: space group Im-3, 17 atoms in the primitive cell, 24.79 Å³ per atom, 6.79 g/cm³", "Neighbours: Ca has 12 Sb at 3.52 Å [distorted icosahedron]. Fe has 6 Sb at 2.66 Å [octahedron, angles 85 to 95°]. Sb has 2 Fe at 2.66 Å (125° apart), 2 Sb at 2.93 and 3.04 Å and 1 Ca at 3.52 Å.", "Elemental Sb couldn't be calculated in B3LYP, so there is no formation energy.", "Magnetism: antiferromagnetic, with no net moment. Spins are opposed in all of the Fe–Fe pairs at 4.72 Å and in none at 6.68 Å. The spins form alternating (111) layers, 2.7 Å apart. The moments within atomic spheres, whose radii are about 0.4 of each atom's shortest bond and so grow with it, are Fe ±2.10 μB. r²SCAN searched the magnetic orders from ten collinear starts, and its best with opposed spins was then relaxed in B3LYP, as were parallel spins. In B3LYP it lies 86 meV per Fe below them, give or take 85 on these k-meshes. In r²SCAN itself, the best order with opposed spins lies 46 meV per Fe below parallel spins.", "r²SCAN had relaxed the crystal to 22.90 Å³ per atom.", "Band gap (B3LYP): none, so it is a metal. The run keeps the crystal's symmetry, so it would miss a gap that needs orbitals or charges to order."]}, "run_times": {"this_calculation": ["r²SCAN single point, 8 runs: from 10 s (17 atoms, 3×3×3 k-mesh, spin-polarised) to 40 s (34 atoms, 2×2×2 k-mesh, spin-polarised) on 4 vCPUs, summing to 2.5 min.", "r²SCAN single point, 15 runs (spin-polarised): from 10 s (17 atoms, 5×5×5 k-mesh, light settings) to 47 s (34 atoms, 108 k-points) on 16 vCPUs (AMD EPYC), summing to 5.0 min.", "r²SCAN relaxation, 5 runs (spin-polarised): from 14 s (17 atoms, 5×5×5 k-mesh, 5 steps) to 40 s (34 atoms, 54 k-points, 6 steps) on 16 vCPUs (AMD EPYC), summing to 1.8 min.", "B3LYP single point, 2 runs (34 atoms, 2×2×2 k-mesh, spin-polarised): 21 to 37 min each on 32 vCPUs (Intel Xeon).", "B3LYP single point, 4 runs (17 atoms, 16 k-points, spin-polarised): 2.2 to 6.0 min each on 16 vCPUs, summing to 14 min.", "B3LYP relaxation (34 atoms, 2×2×2 k-mesh, spin-polarised, 6 steps): 39 min on 32 vCPUs (AMD EPYC).", "B3LYP relaxation (17 atoms, 16 k-points, spin-polarised, 5 steps): 9.5 min on 16 vCPUs (AMD EPYC).", "Together these used 60 vCPU-hours."]}}